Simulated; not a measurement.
{"formula": "Cd2Sb2O7", "space_group": "Imma", "property": "electric field gradients and quadrupole couplings", "method": {"name": "r²SCAN", "program": "dft", "known_error": "In our tests on 74 crystals, 83 quadrupole couplings of various elements lay typically 10% from the measured ones, and within 25% four times in five, though small ones can be far off."}, "notes": ["The gradients are for atoms at rest. Vzz is the tensor's principal value of largest size. A coupling is the size of eQVzz/h, for the isotope's tabulated quadrupole moment Q (Stone, IAEA, INDC(NDS)-0833, 2021). A site's number counts its element's sites in the structure's order.", "Spin–orbit coupling is left out, which can move the gradients at and beside Sb. In our tests it moved some heavy elements' by next to nothing, and Bi's in Bi₂Se₃ by over half.", "The remaining notes are on the crystal's structure and ground state.", "A real form can lie above another if it is made at high pressure or temperature. DFT can also misrank two forms, as r²SCAN puts rutile above anatase, and hcp Co above bcc.", "The gap of an oxide of Zn, Cd, In or tetravalent Sn in r²SCAN is often half the real one."], "values": {"sites": {"Cd1": {"Vzz_1e21_V_per_m2": -16.4, "asymmetry": 0.69}, "Cd2": {"Vzz_1e21_V_per_m2": 11.8, "asymmetry": 0.18}, "Sb1": {"Vzz_1e21_V_per_m2": -4.43, "asymmetry": 0.71, "Vzz_axis": "towards a neighbouring O", "isotope": "121Sb", "quadrupole_coupling_size_MHz": 58.1, "highest_NQR_line_MHz": 16.1}, "Sb2": {"Vzz_1e21_V_per_m2": 0.42, "asymmetry": 0.59, "Vzz_axis": "towards a neighbouring O", "isotope": "121Sb", "quadrupole_coupling_size_MHz": 5.58, "highest_NQR_line_MHz": 1.58}, "O1": {"Vzz_1e21_V_per_m2": 9.9, "asymmetry": 0.41, "isotope": "17O", "quadrupole_coupling_size_MHz": 6.13, "highest_NQR_line_MHz": 1.78}, "O2": {"Vzz_1e21_V_per_m2": 7.71, "asymmetry": 0.34, "isotope": "17O", "quadrupole_coupling_size_MHz": 4.77, "highest_NQR_line_MHz": 1.4}, "O3": {"Vzz_1e21_V_per_m2": 9.31, "asymmetry": 0.8, "isotope": "17O", "quadrupole_coupling_size_MHz": 5.76, "highest_NQR_line_MHz": 1.58}}}, "structure": {"cell": {"a": 7.244, "b": 10.228, "c": 7.388}, "sites": [["Cd", "4a", 0, 0, 0], ["Cd", "4c", 0.25, 0.25, 0.25], ["Sb", "4b", 0, 0, 0.5], ["Sb", "4d", 0.25, 0.25, 0.75], ["O", "4e", 0, 0.25, 0.8468], ["O", "8h", 0, 0.0968, 0.2633], ["O", "16j", 0.2065, 0.1177, 0.5634]], "relaxed_in": "r²SCAN", "starting_structure": "a calculated one from the Materials Project"}, "ground_state": {"method": "r²SCAN", "program": "dft", "energy_above_hull_meV_per_atom": 12, "magnetic_order": "none"}, "notes_on_the_results": {"notes": ["By Löwdin's projections, Sb1's p orbital along the axis of Vzz holds 0.60 electrons, and the two across it 0.59 each on average; Sb2's p orbital along the axis of Vzz holds 0.58 electrons, and the two across it 0.60 each on average. These counts move charge from anions to cations, so they compare only between sites with like neighbours, and to about 0.03 electron. In our tests an imbalance of under 0.2 electron followed the gradient poorly.", "The remaining notes are on the crystal's structure and ground state.", "The crystal lies 12 meV per atom above another structure of this formula, one from the Materials Project in space group Fd-3m."]}, "run_times": {"this_property": ["r²SCAN single point with electric field gradients (22 atoms, 5×5×5 k-mesh): 19 s on 4 vCPUs (AMD EPYC).", "r²SCAN single point (22 atoms, 5×5×5 k-mesh): 28 s on 4 vCPUs (AMD EPYC).", "Together these used 3.1 vCPU-minutes."]}}